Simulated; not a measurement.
{"formula": "Cs3Zn(NO3)I4", "space_group": "Pnma", "property": "orbital make-up of the electronic states", "method": {"name": "r²SCAN+rVV10, with Löwdin's projections of the states", "program": "our DFT code", "known_error": "In our tests on 61 crystals, our DFT code and VASP agreed within 0.05 eV on a centre and 1 point on a share nine times in ten, but another choice of orbitals often changes a share by 10 to 60% of itself, and typically moves a centre by 0.1 eV, or by 0.3 for an early metal's d and 0.7 for a metal's p."}, "notes": ["Our DFT code projects the states on free atoms' orbitals, made orthogonal by Löwdin's method, and our own script averages over energy, so counts and shares are approximate.", "A shell's centre is the mean energy of the middle 80% of its filled states, over all its element's atoms, and its marks are the means around their 10% and 90% points. Its count includes its share of the bonds, so a formally empty shell has one too.", "What a shell has below the lowest energy that is counted, as in the 2s bands of N, O and F, is left out, so its count can be short.", "In our tests against measurement (in arXiv:1505.05245 and arXiv:2007.11150), r²SCAN put the d states of Zn and Cd 1.6 to 3.2 eV too high.", "Energies are from the valence-band top, and states are counted down to −12 eV, or −17 for Cs 5p and Zn 3d. A shell may have gaps between its marks, so its centre is a mean and needn't be a level. Weight in a distant band can pull a mark far out, and the centre too.", "The shares of the highest filled and the lowest empty state are means over any states that are degenerate with them. Those within 0.3 eV can differ, since a flatter band nearby can outweigh that state.", "The rest of the states lies in shells that aren't named, such as most elements' outer s, or in no orbital, as between the atoms. Most metals' empty p shells aren't projected on, so their neighbours' counts and shares take in part of that weight.", "The empty d shell of Cs isn't projected on, so the other atoms' shares take in part of that weight.", "These states are calculated without spin–orbit coupling, which would split Cs 5p and I 5p.", "The remaining notes are on the crystal's structure and ground state.", "The gap in r²SCAN+rVV10 is typically 20 to 30% too narrow, by our tests.", "With spin–orbit coupling a gap in r²SCAN+rVV10 is usually too narrow, so it needn't be nearer the real one than the gap without."], "caution": "The crystal's structure or ground state is in some doubt; see the notes after the results.", "values": {"filled_shells": {"Cs 5p": {"electrons_per_atom": 6.0, "centre_eV": -6.78, "lower_mark_eV": -7.1, "upper_mark_eV": -6.5}, "Zn 3d": {"electrons_per_atom": 10.0, "centre_eV": -5.84, "lower_mark_eV": -5.9, "upper_mark_eV": -5.8}, "N 2p": {"electrons_per_atom": 1.8, "centre_eV": -8.15, "lower_mark_eV": -8.4, "upper_mark_eV": -7.2}, "I 5p": {"electrons_per_atom": 5.6, "centre_eV": -0.94, "lower_mark_eV": -2.5, "upper_mark_eV": -0.2}, "O 2p": {"electrons_per_atom": 4.5, "centre_eV": -3.38, "lower_mark_eV": -8.5, "upper_mark_eV": -0.7}}, "shares_within_0.3_eV_of_the_valence_band_top_percent": {"I 5p": 97, "Zn 3d": 1, "the rest": 2}, "shares_within_0.3_eV_of_the_conduction_band_bottom_percent": {"O 2p": 54, "N 2p": 36, "the rest": 9}, "shares_of_the_highest_filled_state_percent": {"I 5p": 97, "Zn 3d": 2, "the rest": 1}, "shares_of_the_lowest_empty_state_percent": {"O 2p": 52, "N 2p": 36, "I 5p": 1, "the rest": 11}}, "structure": {"cell": {"a": 9.959, "b": 11.514, "c": 14.065}, "sites": [["Cs", "4c", 0.0704, 0.25, 0.053], ["Cs", "8d", 0.0982, 0.0099, 0.3191], ["Zn", "4c", 0.1723, 0.25, 0.5978], ["N", "4c", 0.321, 0.25, 0.2726], ["I", "4c", 0.1228, 0.25, 0.7799], ["I", "4c", 0.4534, 0.25, 0.0063], ["I", "8d", 0.2011, 0.5588, 0.0561], ["O", "4c", 0.2013, 0.25, 0.2443], ["O", "8d", 0.1202, 0.6554, 0.7874]], "relaxed_in": "r²SCAN+rVV10", "starting_structure": "a calculated one from the Materials Project"}, "ground_state": {"method": "r²SCAN+rVV10", "program": "our DFT code", "energy_above_hull_meV_per_atom": 37, "magnetic_order": "none"}, "notes_on_the_results": {"notes": ["The highest energy at which Cs 5p holds most of the states is −6.51 eV, and the next band begins 0.60 eV above that.", "The remaining notes are on the crystal's structure and ground state.", "The ground state's band edges weren't searched for again with spin–orbit coupling, so its gap with that may be too wide."]}, "run_times": {"this_property": ["Our DFT code, r²SCAN+rVV10 single point with density of states (48 atoms, 3×3×3 k-mesh, 120-point k-mesh for the density of states): 8.6 min on 16 vCPUs (Intel Xeon)."]}}